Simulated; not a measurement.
{"formula": "Ba4FeRuO8", "space_group": "Cmmm", "property": "infrared spectrum", "method": {"name": "r²SCAN+U (U = 2.5 eV on Fe), from the harmonic vibrations at Γ and the Born charges, with those charges from Berry phases, and with the electronic permittivity in HSE06", "program": "dft", "known_error": "In our tests of r²SCAN on 200 measured infrared and Raman lines of 41 crystals, half of the frequencies were within 1.6% and nine in ten within 7%, soft ones worst, but no intensity was compared with a measurement; none of those tests was on a magnet."}, "notes": ["In our tests HSE06's electronic permittivity was 5% below the measured one in MnO, and 7 to 25% below PBEsol+U's in four oxides.", "By symmetry, the optical modes are 6Ag + 5B1g + 2B2g + 5B3g, seen in Raman spectra alone; 7B1u + 6B2u + 7B3u, seen in infrared spectra alone; and Au, seen in neither.", "Only a few kinds of bond are examined in naming a mode's motion, so it may also stretch others.", "The magnetic order has less symmetry than the atoms, and the modes are averaged over its domains, so any splitting that it causes is left out.", "The lines are at their harmonic, transverse frequencies. Stability away from Γ wasn't calculated. Intensities are areas, averaged over directions and for a mole of the formula as it's written. A relative one has the largest as 100, and is null where symmetry forbids the line. Brackets give the direction of the field that is absorbed. Only the main shares of the kinetic energy are given.", "The remaining notes are on the crystal's structure and ground state.", "r²SCAN+U can choose the wrong magnetic order, or give one to a crystal that really has none."], "caution": "Some of these results are doubtful; see the notes after them.", "structure": {"cell": {"a": 5.717, "b": 13.232, "c": 5.722}, "sites": [["Ba", "4i", 0, 0.3552, 0], ["Ba", "4j", 0, 0.1434, 0.5], ["Fe", "2a", 0, 0, 0], ["Ru", "2c", 0.5, 0, 0.5], ["O", "4i", 0, 0.1508, 0], ["O", "4j", 0, 0.3494, 0.5], ["O", "8o", 0.2566, 0, 0.258]], "relaxed_in": "r²SCAN+U (U = 2.5 eV on Fe)", "starting_structure": "a guess, made by putting other elements into another crystal's structure, and relaxing or resizing it with learned potentials"}, "values": {"infrared_active_lines": 20, "strongest_line_cm-1": 190, "its_intensity_km_per_mol": 2925, "total_intensity_km_per_mol": 15850, "highest_polar_longitudinal_frequency_cm-1": 640, "lines": [{"frequency_cm-1": 93, "symmetry": "B3g", "relative_intensity": null, "raman_active": true, "kinetic_energy": "Ba 98%"}, {"frequency_cm-1": 95, "symmetry": "B3u (∥ a)", "relative_intensity": 3, "raman_active": false, "kinetic_energy": "Ba 90%"}, {"frequency_cm-1": 96, "symmetry": "B1g", "relative_intensity": null, "raman_active": true, "kinetic_energy": "Ba 99%"}, {"frequency_cm-1": 107, "symmetry": "B2u (∥ b)", "relative_intensity": 0, "raman_active": false, "kinetic_energy": "Ba 99%"}, {"frequency_cm-1": 108, "symmetry": "B3g", "relative_intensity": null, "raman_active": true, "kinetic_energy": "Ba 99%"}, {"frequency_cm-1": 112, "symmetry": "B1u (∥ c)", "relative_intensity": 9, "raman_active": false, "kinetic_energy": "Ba 85%"}, {"frequency_cm-1": 119, "symmetry": "B1g", "relative_intensity": null, "raman_active": true, "kinetic_energy": "Ba 91%"}, {"frequency_cm-1": 127, "symmetry": "Ag", "relative_intensity": null, "raman_active": true, "kinetic_energy": "Ba 100%"}, {"frequency_cm-1": 146, "symmetry": "B1u (∥ c)", "relative_intensity": 11, "raman_active": false, "kinetic_energy": "Ba 37%, O 23%, Fe 21%"}, {"frequency_cm-1": 146, "symmetry": "B3u (∥ a)", "relative_intensity": 15, "raman_active": false, "kinetic_energy": "Ba 34%, O 26%, Ru 21%"}, {"frequency_cm-1": 153, "symmetry": "Ag", "relative_intensity": null, "raman_active": true, "kinetic_energy": "Ba 100%"}, {"frequency_cm-1": 162, "symmetry": "B3g", "relative_intensity": null, "raman_active": true, "kinetic_energy": "O 97%"}, {"frequency_cm-1": 169, "symmetry": "B2u (∥ b)", "relative_intensity": 22, "raman_active": false, "kinetic_energy": "Ba 34%, Ru 31%, O 27%"}, {"frequency_cm-1": 190, "symmetry": "B3u (∥ a)", "relative_intensity": 100, "raman_active": false, "kinetic_energy": "Fe 60%, O 33%", "motion": "stretches Fe–O"}, {"frequency_cm-1": 191, "symmetry": "B2g", "relative_intensity": null, "raman_active": true, "kinetic_energy": "O 100%"}, {"frequency_cm-1": 192, "symmetry": "B1u (∥ c)", "relative_intensity": 94, "raman_active": false, "kinetic_energy": "Fe 59%, O 31%", "motion": "stretches Fe–O"}, {"frequency_cm-1": 193, "symmetry": "B1g", "relative_intensity": null, "raman_active": true, "kinetic_energy": "O 90%"}, {"frequency_cm-1": 214, "symmetry": "B3u (∥ a)", "relative_intensity": 11, "raman_active": false, "kinetic_energy": "O 79%, Ru 17%"}, {"frequency_cm-1": 223, "symmetry": "B1u (∥ c)", "relative_intensity": 11, "raman_active": false, "kinetic_energy": "O 78%, Ru 20%"}, {"frequency_cm-1": 238, "symmetry": "B2u (∥ b)", "relative_intensity": 0, "raman_active": false, "kinetic_energy": "Fe 57%, Ru 24%, O 17%"}, {"frequency_cm-1": 252, "symmetry": "B3g", "relative_intensity": null, "raman_active": true, "kinetic_energy": "O 100%"}, {"frequency_cm-1": 254, "symmetry": "B1g", "relative_intensity": null, "raman_active": true, "kinetic_energy": "O 100%"}, {"frequency_cm-1": 282, "symmetry": "B3u (∥ a)", "relative_intensity": 6, "raman_active": false, "kinetic_energy": "O 99%"}, {"frequency_cm-1": 285, "symmetry": "B1u (∥ c)", "relative_intensity": 8, "raman_active": false, "kinetic_energy": "O 99%"}, {"frequency_cm-1": 312, "symmetry": "Au", "relative_intensity": null, "raman_active": false, "kinetic_energy": "O 100%"}, {"frequency_cm-1": 362, "symmetry": "B3u (∥ a)", "relative_intensity": 16, "raman_active": false, "kinetic_energy": "O 57%, Ru 36%"}, {"frequency_cm-1": 363, "symmetry": "B1u (∥ c)", "relative_intensity": 14, "raman_active": false, "kinetic_energy": "O 60%, Ru 33%"}, {"frequency_cm-1": 367, "symmetry": "B3g", "relative_intensity": null, "raman_active": true, "kinetic_energy": "O 100%"}, {"frequency_cm-1": 367, "symmetry": "B1g", "relative_intensity": null, "raman_active": true, "kinetic_energy": "O 100%"}, {"frequency_cm-1": 367, "symmetry": "B2u (∥ b)", "relative_intensity": 81, "raman_active": false, "kinetic_energy": "O 64%, Fe 28%", "motion": "stretches Fe–O"}, {"frequency_cm-1": 377, "symmetry": "Ag", "relative_intensity": null, "raman_active": true, "kinetic_energy": "O 100%"}, {"frequency_cm-1": 421, "symmetry": "B2u (∥ b)", "relative_intensity": 0, "raman_active": false, "kinetic_energy": "O 89%"}, {"frequency_cm-1": 428, "symmetry": "Ag", "relative_intensity": null, "raman_active": true, "kinetic_energy": "O 100%"}, {"frequency_cm-1": 447, "symmetry": "B2u (∥ b)", "relative_intensity": 47, "raman_active": false, "kinetic_energy": "O 87%", "motion": "stretches Ru–O"}, {"frequency_cm-1": 496, "symmetry": "B2g", "relative_intensity": null, "raman_active": true, "kinetic_energy": "O 100%", "motion": "stretches Ru–O and Fe–O"}, {"frequency_cm-1": 515, "symmetry": "Ag", "relative_intensity": null, "raman_active": true, "kinetic_energy": "O 100%", "motion": "stretches Ru–O"}, {"frequency_cm-1": 515, "symmetry": "B3u (∥ a)", "relative_intensity": 47, "raman_active": false, "kinetic_energy": "O 87%", "motion": "stretches Ru–O"}, {"frequency_cm-1": 516, "symmetry": "B1u (∥ c)", "relative_intensity": 48, "raman_active": false, "kinetic_energy": "O 87%", "motion": "stretches Ru–O"}, {"frequency_cm-1": 685, "symmetry": "Ag", "relative_intensity": null, "raman_active": true, "kinetic_energy": "O 100%", "motion": "stretches Ru–O and Fe–O"}]}, "ground_state": {"method": "r²SCAN+U", "program": "dft", "energy_above_hull_meV_per_atom": 0, "magnetic_order": "antiferromagnetic"}, "notes_on_the_results": {"notes": ["The second strongest line, at 192 cm⁻¹, is 94% as strong as the strongest, so a small error could make them change places.", "The Born charges, as means over directions and each element's atoms, are 2.74 for Ba, 4.86 for Fe, 5.85 for Ru and −2.71 for O. A line's dipole needn't follow from the mean Born charges, since their principal values run from 3.64 to 5.54 for Fe and from −4.94 to −1.40 for O.", "The remaining notes are on the crystal's structure and ground state.", "In its magnetic order, a distortion shifts atoms by up to 0.03 Å, which is averaged out in the structure that is given.", "The crystal has moments on Ru, which has no U, and in our tests on such compounds the gap in r²SCAN+U was typically a third of HSE06's.", "The ground state leaves out spin–orbit coupling, which is strong on Ru, and can change or remove the moments, and with them the order and any gap."]}, "run_times": {"this_property": ["r²SCAN+U finite-difference Γ-point phonons with their ground state (28 atoms, 60 k-points, spin-polarised): 32 min on 16 vCPUs (AMD EPYC).", "r²SCAN+U single point with Berry-phase polarisation, 53 runs (28 atoms, 140 k-points, spin-polarised): 43 s to 2.2 min each on 16 vCPUs (AMD EPYC), summing to 72 min.", "HSE06 single point (28 atoms, 18 k-points, spin-polarised): 85 s on 16 vCPUs (AMD EPYC).", "HSE06 DFPT permittivity and Born charges with their ground state (28 atoms, 18 k-points, further k-points of its own for the field's response, spin-polarised): 15 min on 32 vCPUs (AMD EPYC).", "Together these used 36 vCPU-hours."]}}